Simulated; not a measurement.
{"formula": "BaBeSiO4", "space_group": "Cm", "property": "infrared spectrum", "method": {"name": "r²SCAN, from the harmonic vibrations at Γ and the Born charges", "program": "dft", "known_error": "In our tests of r²SCAN on 200 measured infrared and Raman lines of 41 crystals, half of the frequencies were within 1.6% and nine in ten within 7%, soft ones worst, but no intensity was compared with a measurement."}, "notes": ["By symmetry, the optical modes are 11A′ + 7A″, seen in both Raman and infrared spectra.", "Only a few kinds of bond are examined in naming a mode's motion, so it may also stretch others.", "The lines are at their harmonic, transverse frequencies. Stability away from Γ wasn't calculated. Intensities are areas, averaged over directions and for a mole of the formula as it's written. A relative one has the largest as 100. Brackets give the direction of the field that is absorbed. Only the main shares of the kinetic energy are given.", "The remaining notes are on the crystal's structure and ground state.", "A real form can lie above another if it is made at high pressure or temperature. DFT can also misrank two forms, as r²SCAN puts rutile above anatase, and hcp Co above bcc.", "The gap in r²SCAN is typically 20 to 30% too narrow, by our tests."], "caution": "Some of these results are doubtful; see the notes after them.", "structure": {"cell": {"a": 8.804, "b": 5.241, "c": 5.024, "beta": 124.39}, "sites": [["Ba", "2a", 0, 0, 0], ["Be", "2a", 0.2711, 0, 0.7694], ["Si", "2a", 0.5198, 0, 0.5183], ["O", "2a", 0.3432, 0, 0.1457], ["O", "2a", 0.452, 0, 0.7595], ["O", "4b", 0.1458, 0.2491, 0.5878]], "relaxed_in": "r²SCAN", "starting_structure": "a calculated one from the Materials Project"}, "values": {"infrared_active_lines": 18, "strongest_line_cm-1": 939, "its_intensity_km_per_mol": 998, "total_intensity_km_per_mol": 5301, "highest_polar_longitudinal_frequency_cm-1": 1064, "lines": [{"frequency_cm-1": 60, "symmetry": "A″ (∥ b)", "relative_intensity": 0, "raman_active": true, "kinetic_energy": "O 96%"}, {"frequency_cm-1": 86, "symmetry": "A″ (∥ b)", "relative_intensity": 4, "raman_active": true, "kinetic_energy": "O 84%"}, {"frequency_cm-1": 127, "symmetry": "A′ (⊥ b)", "relative_intensity": 13, "raman_active": true, "kinetic_energy": "Ba 42%, O 40%"}, {"frequency_cm-1": 150, "symmetry": "A′ (⊥ b)", "relative_intensity": 15, "raman_active": true, "kinetic_energy": "Ba 41%, O 41%"}, {"frequency_cm-1": 169, "symmetry": "A″ (∥ b)", "relative_intensity": 13, "raman_active": true, "kinetic_energy": "O 61%, Ba 27%"}, {"frequency_cm-1": 279, "symmetry": "A′ (⊥ b)", "relative_intensity": 2, "raman_active": true, "kinetic_energy": "O 97%"}, {"frequency_cm-1": 395, "symmetry": "A″ (∥ b)", "relative_intensity": 0, "raman_active": true, "kinetic_energy": "O 100%"}, {"frequency_cm-1": 412, "symmetry": "A′ (⊥ b)", "relative_intensity": 3, "raman_active": true, "kinetic_energy": "O 97%"}, {"frequency_cm-1": 493, "symmetry": "A″ (∥ b)", "relative_intensity": 41, "raman_active": true, "kinetic_energy": "O 65%, Si 27%"}, {"frequency_cm-1": 511, "symmetry": "A′ (⊥ b)", "relative_intensity": 37, "raman_active": true, "kinetic_energy": "O 64%, Si 27%"}, {"frequency_cm-1": 515, "symmetry": "A′ (⊥ b)", "relative_intensity": 36, "raman_active": true, "kinetic_energy": "O 65%, Si 27%"}, {"frequency_cm-1": 731, "symmetry": "A′ (⊥ b)", "relative_intensity": 29, "raman_active": true, "kinetic_energy": "Be 81%", "motion": "stretches Be–O"}, {"frequency_cm-1": 735, "symmetry": "A″ (∥ b)", "relative_intensity": 22, "raman_active": true, "kinetic_energy": "Be 83%", "motion": "stretches Be–O"}, {"frequency_cm-1": 738, "symmetry": "A′ (⊥ b)", "relative_intensity": 29, "raman_active": true, "kinetic_energy": "Be 82%", "motion": "stretches Be–O"}, {"frequency_cm-1": 939, "symmetry": "A″ (∥ b)", "relative_intensity": 100, "raman_active": true, "kinetic_energy": "O 66%, Si 33%", "motion": "stretches Si–O"}, {"frequency_cm-1": 940, "symmetry": "A′ (⊥ b)", "relative_intensity": 81, "raman_active": true, "kinetic_energy": "O 69%, Si 30%", "motion": "stretches Si–O"}, {"frequency_cm-1": 947, "symmetry": "A′ (⊥ b)", "relative_intensity": 91, "raman_active": true, "kinetic_energy": "O 67%, Si 32%", "motion": "stretches Si–O"}, {"frequency_cm-1": 977, "symmetry": "A′ (⊥ b)", "relative_intensity": 14, "raman_active": true, "kinetic_energy": "O 95%", "motion": "stretches Si–O"}]}, "ground_state": {"method": "r²SCAN", "program": "dft", "energy_above_hull_meV_per_atom": 8, "magnetic_order": "none"}, "notes_on_the_results": {"notes": ["The second strongest line, at 947 cm⁻¹, is 91% as strong as the strongest, so a small error could make them change places.", "The Born charges, as means over directions and each element's atoms, are 2.67 for Ba, 1.93 for Be, 3.09 for Si and −1.92 for O. A line's dipole needn't follow from the mean Born charges, since their principal values run from −2.74 to −1.29 for O.", "The remaining notes are on the crystal's structure and ground state.", "The crystal lies 8 meV per atom above another structure of this formula, one from our own calculations in space group P6_3."]}, "run_times": {"this_property": ["r²SCAN DFPT Γ-point phonons, permittivity and Born charges with their ground state (7 atoms, 105 k-points, further k-points of its own for the field's response): 11 s on 16 vCPUs (AMD EPYC)."]}}